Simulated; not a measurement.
{"formula": "Ba3GeO5", "space_group": "R3m", "property": "piezoelectric response", "method": {"name": "r²SCAN, from the Berry phases and stresses of strained cells, the Born charges and the vibrations at Γ, at 0 K", "program": "dft", "known_error": "In our tests of r²SCAN on three crystals like wurtzite, d₃₃ was 2 to 20% from the measured one, and a soft crystal's coefficients, or those whose electrons' and atoms' parts largely cancel, can be much further off."}, "notes": ["The remaining notes are on the crystal's structure and ground state.", "The gap in r²SCAN is typically 20 to 30% too narrow, by our tests."], "caution": "Some of these results are doubtful; see the notes after them.", "structure": {"cell": {"a": 7.975, "c": 28.396}, "sites": [["Ba", "9b", 0.1567, 0.8433, 0], ["Ba", "9b", 0.1659, 0.8341, 0.7772], ["Ba", "9b", 0.1767, 0.8233, 0.5548], ["Ge", "3a", 0, 0, 0.2215], ["Ge", "3a", 0, 0, 0.4404], ["Ge", "3a", 0, 0, 0.6611], ["O", "3a", 0, 0, 0.0562], ["O", "3a", 0, 0, 0.1595], ["O", "3a", 0, 0, 0.3779], ["O", "3a", 0, 0, 0.5987], ["O", "3a", 0, 0, 0.8291], ["O", "3a", 0, 0, 0.9431], ["O", "9b", 0.1204, 0.8796, 0.6822], ["O", "9b", 0.1209, 0.8791, 0.4611], ["O", "9b", 0.2121, 0.7879, 0.9079]], "relaxed_in": "r²SCAN", "starting_structure": "a calculated one from the Alexandria database"}, "values": {"largest_longitudinal_e_C_per_m2": null, "largest_longitudinal_d_pC_per_N": null, "largest_shear_d_pC_per_N": null, "size_of_hydrostatic_d_pC_per_N": null, "largest_longitudinal_g_mV_m_per_N": null, "largest_thickness_coupling_k2_percent": null, "largest_shear_thickness_coupling_k2_percent": null, "largest_clamped_film_e31f_C_per_m2": null, "largest_harvesting_figure_GPa": null, "e_C_per_m2": null, "d_pC_per_N": null}, "ground_state": {"method": "r²SCAN", "program": "dft", "energy_above_hull_meV_per_atom": 51, "magnetic_order": "none"}, "notes_on_the_results": {"notes": ["No reliable coefficients were found. The lowest vibration at Γ has a frequency of 20i cm⁻¹, which is within its error of zero, so the calculation can't tell whether the crystal would distort. That vibration's kinetic energy is 73% Ba and 27% O.", "The remaining notes are on the crystal's structure and ground state.", "The crystal lies 51 meV per atom above another structure of this formula, one from the Materials Project in space group P4/ncc."]}, "run_times": {"this_property": ["r²SCAN DFPT Γ-point phonons, permittivity and Born charges with their ground state (27 atoms, 25 k-points, further k-points of its own for the field's response): 1.9 min on 16 vCPUs (AMD EPYC)."]}}